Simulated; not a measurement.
{"formula": "Ca2Ir3CuSn4", "space_group": "P-4m2", "property": "orbital make-up of the electronic states", "method": {"name": "r²SCAN, with Löwdin's projections of the states", "program": "our DFT code", "known_error": "In our tests on 61 crystals, our DFT code and VASP agreed within 0.05 eV on a centre and 1 point on a share nine times in ten, but another choice of orbitals often changes a share by 10 to 60% of itself, and typically moves a centre by 0.1 eV, or by 0.3 for an early metal's d and 0.7 for a metal's p."}, "notes": ["Our DFT code projects the states on free atoms' orbitals, made orthogonal by Löwdin's method, and our own script averages over energy, so counts and shares are approximate.", "A shell's centre is the mean energy of the middle 80% of its filled states, over all its element's atoms, and its marks are the means around their 10% and 90% points. Its count includes its share of the bonds, so a formally empty shell has one too.", "Energies are from the Fermi level, and states are counted down to −12 eV, or −17 for Sn 5s and Sn 5p. A shell may have gaps between its marks, so its centre is a mean and needn't be a level. Weight in a distant band can pull a mark far out, and the centre too.", "Densities of states are of both spins, and are converged to about 5%, except beside narrow peaks and in dips. Those at the Fermi level are averaged over about 0.1 eV, so beside a steep edge they take in its tail.", "The rest of the states lies in shells that aren't named, such as most elements' outer s, or in no orbital, as between the atoms. Most metals' empty p shells aren't projected on, so their neighbours' counts and shares take in part of that weight.", "The empty d shell of Ca is projected on for the shares, and not for the counts.", "The d shell of Ca is wide enough to take in part of the neighbours' states, so its weight at the Fermi level can be too high.", "These states are calculated without spin–orbit coupling, which would split Ir 5d and Sn 5p."], "values": {"filled_shells": {"Ir 5d": {"electrons_per_atom": 8.3, "centre_eV": -2.57, "lower_mark_eV": -4.4, "upper_mark_eV": -1.1}, "Cu 3d": {"electrons_per_atom": 9.8, "centre_eV": -3.27, "lower_mark_eV": -4.1, "upper_mark_eV": -2.5}, "Sn 5s": {"electrons_per_atom": 1.5, "centre_eV": -8.03, "lower_mark_eV": -10.0, "upper_mark_eV": -3.1}, "Sn 5p": {"electrons_per_atom": 2.9, "centre_eV": -3.46, "lower_mark_eV": -6.3, "upper_mark_eV": -0.7}}, "states_at_the_fermi_level_per_eV_per_atom": 0.56, "mean_states_per_eV_per_atom_in_ranges_from_the_fermi_level": {"−1.5 to 0 eV": 0.51, "−0.3 to 0 eV": 0.55, "0 to 0.3 eV": 0.57, "0 to 1.5 eV": 0.44}, "shares_at_the_fermi_level_percent": {"Ir 5d": 35, "Sn 5p": 33, "Ca 3d": 16, "Sn 5s": 4, "Cu 3d": 2, "the rest": 10}, "states_at_the_fermi_level_per_eV_per_atom_of_its_element": {"Ca 3d": 0.43, "Ir 5d": 0.65, "Cu 3d": 0.11, "Sn 5s": 0.05, "Sn 5p": 0.46}}, "structure": {"cell": {"a": 4.448, "c": 10.874}, "sites": [["Ca", "2g", 0, 0.5, 0.2465], ["Ir", "1a", 0, 0, 0], ["Ir", "2g", 0, 0.5, 0.6335], ["Cu", "1b", 0.5, 0.5, 0], ["Sn", "1c", 0.5, 0.5, 0.5], ["Sn", "1d", 0, 0, 0.5], ["Sn", "2g", 0, 0.5, 0.8721]], "relaxed_in": "r²SCAN", "starting_structure": "a calculated one from the Alexandria database"}, "ground_state": {"method": "r²SCAN", "program": "our DFT code", "energy_above_hull_meV_per_atom": 87, "magnetic_order": "none"}, "notes_on_the_results": {"notes": ["Within 1.5 eV of the Fermi level the density of states, per eV and atom and averaged over about 0.1 eV, is highest (0.58) at +0.15 eV. Within 1.5 eV of the Fermi level it is lowest (0.33) at the upper end of that range."]}, "run_times": {"this_property": ["Our DFT code, r²SCAN single point with density of states, 2 runs (10 atoms, 256 k-points, 1,350-point k-mesh for the density of states): 52 to 59 s each on 16 vCPUs (Intel Xeon).", "Of these, the runs added for the analysis of the shells (methods run: r²SCAN) used 14 vCPU-minutes.", "Of these, the runs added for the analysis of the Fermi level (methods run: r²SCAN) used 16 vCPU-minutes.", "A calculation may also rest on runs that weren't added for it."]}}